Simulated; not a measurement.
{"formula": "Sc2Mo", "space_group": "P4/nmm", "property": "relaxed structure and formation energy", "method": {"name": "r²SCAN", "program": "dft", "known_error": "On alloys and other crystals with few anions or none in our tests, it missed measured formation enthalpies by 0.05 eV per atom and volumes by 1.5% on average. Its competing phases and elements may have used any of our builds. Put on one zero, their energies agreed within 0.13 meV per atom in nine of ten, but about one magnetic run in fifty ended in another state."}, "notes": ["A learned potential took the relaxation's first steps, and DFT finished it. No distortion of lower symmetry was looked for, except any that an order of spins or orbitals brings, so the crystal may be unstable against one.", "The hull is built from a list of measured and predicted phases of these elements, in the same method. Most of those were relaxed by a learned potential and then loosely by DFT, which in a few left the potential's cell as it was.", "In our tests the cohesive energies of 22 transition metals missed by 0.4 eV per atom on average, and a compound carries its elements' errors in proportion.", "The states at the Fermi level are averaged over about 0.1 eV.", "A label such as Sc1 counts that element's sites, in the structure's order.", "The formation energy is relative to hcp Sc (ferromagnetic in r²SCAN, unlike the real metal; the moments lower that metal by about 40 meV per Sc atom) and bcc Mo.", "Our list of phases has no other structure of this formula, so none was compared.", "r²SCAN can give a metal moments that are too large, or that the real one lacks, and can choose the wrong order."], "caution": "Some of these results are doubtful; see the notes after them.", "values": {"formation_energy_eV_per_atom": 0.045, "energy_above_hull_meV_per_atom": 45, "cohesive_energy_eV_per_atom": 4.52, "band_gap_eV": 0.0, "states_at_fermi_level_per_eV_per_atom": 0.76, "unenhanced_sommerfeld_coefficient_mJ_per_K2_per_mol_of_atoms": 1.79, "density_g_per_cm3": 4.82, "volume_Å3_per_atom": 21.36, "magnetic_order": "ferromagnetic", "kind_of_order_is_decided_in_this_method": false, "net_moment_μB_per_formula_unit": 0.62, "dimensions_of_bonding": 3, "is_polar": false, "nearest_neighbours_Å": {"Mo–Mo": 2.67, "Sc–Mo": 2.89, "Sc–Sc": 3.21}, "neighbours": {"Sc1": "12 Sc (4 at 3.21, 4 at 3.22 and 4 at 3.43 Å) [cuboctahedron]", "Sc2": "5 Mo (4 at 2.89 and 1 at 3.16 Å) and 8 Sc (4 at 3.22 and 4 at 3.43 Å)", "Mo": "8 Mo (4 at 2.67 and 4 at 3.22 Å) and 5 Sc (4 at 2.89 and 1 at 3.16 Å)"}, "lowest_mixture_of_other_formulas": [{"formula": "Sc", "share_of_atoms": 0.667}, {"formula": "Mo", "share_of_atoms": 0.333}], "energy_above_that_mixture_meV_per_atom": 45}, "structure": {"origin_choice": 2, "cell": {"a": 3.224, "c": 12.328}, "sites": [["Sc", "2c", 0.25, 0.25, 0.0914], ["Sc", "2c", 0.25, 0.25, 0.7002], ["Mo", "2c", 0.25, 0.25, 0.444]], "relaxed_in": "r²SCAN", "before_relaxation": {"source": "a calculated one from the Alexandria database", "space_group": "P4/nmm", "origin_choice": 2, "cell": {"a": 3.228, "c": 12.169}, "sites": [["Sc", "2c", 0.25, 0.25, 0.092], ["Sc", "2c", 0.25, 0.25, 0.7037], ["Mo", "2c", 0.25, 0.25, 0.4426]]}}, "notes_on_the_results": {"notes": ["The relaxed crystal is itself among the listed phases, one from Alexandria.", "The magnetic order is undecided, since the lowest states are too close to rank with confidence."]}, "run_times": {"relaxation_and_ground_state": ["The learned potential PET-MAD, first guess at the structure, which DFT may not use (6 atoms): 12 s on 4 vCPUs (AMD EPYC).", "r²SCAN single point, 10 runs: from 6 s (6 atoms, 256 k-points, light settings) to 5.8 min (24 atoms, 200 k-points, spin-polarised) on 4 vCPUs, summing to 10 min.", "r²SCAN relaxation (6 atoms, 288 k-points, spin-polarised, 7 steps): 9 s on 16 vCPUs (AMD EPYC).", "r²SCAN relaxation (24 atoms, 72 k-points, spin-polarised, 7 steps): 7.4 min on 4 vCPUs (AMD EPYC 7R43).", "r²SCAN single point, 5 runs (spin-polarised, light settings): from 42 s (12 atoms, 128 k-points) to 4.8 min (24 atoms, 64 k-points) on 4 vCPUs, summing to 8.9 min.", "r²SCAN single point with band energies (6 atoms, 800 k-points, bands at 168 k-points, spin-polarised): 41 s on 4 vCPUs (Intel Xeon 6975P-C).", "Together these used 1.9 vCPU-hours."]}}